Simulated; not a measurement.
{"formula": "Sr4Au2Zn", "space_group": "R-3m", "property": "Bader charges", "method": {"name": "r²SCAN, with Bader's analysis of the density", "program": "our DFT code", "known_error": "In our tests on over 100 crystals, our DFT code's and VASP's mean charges of an element differed by 0.01 e in the median, and by about 0.3 e at most, in perchlorates, where our DFT code's match a calculation with all the electrons."}, "notes": ["A Bader charge is not an oxidation state: in a salt it's usually smaller, and in an alloy it also counts how the atoms share the space.", "Our own script averages the atoms' charges, and gives any maximum of the density on a bond between two like atoms of a non-metal or metalloid to those atoms.", "Electrons between the atoms, as in an electride, count as an atom's unless the density has a maximum there.", "The values leave out spin–orbit coupling."], "structure": {"cell": {"a": 5.367, "c": 28.332}, "sites": [["Sr", "6c", 0, 0, 0.2055], ["Sr", "6c", 0, 0, 0.3797], ["Au", "6c", 0, 0, 0.09], ["Zn", "3a", 0, 0, 0]], "relaxed_in": "r²SCAN", "starting_structure": "a calculated one from the Alexandria database"}, "values": {"mean_charges_e": {"Sr": 1.25, "Au": -2.1, "Zn": -0.79}, "mean_basin_volumes_Å3": {"Sr": 24.7, "Au": 51.8, "Zn": 33.2}}, "ground_state": {"method": "r²SCAN", "program": "our DFT code", "energy_above_hull_meV_per_atom": 54, "magnetic_order": "none"}, "run_times": {"this_property": ["Our DFT code, r²SCAN single point with Bader charges (7 atoms, 400 k-points): 24 s on 4 vCPUs (Intel Xeon)."]}}